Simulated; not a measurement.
{"formula": "Rb5F6", "space_group": "C2/m", "property": "magnetic ordering temperature, exchange couplings and magnons", "method": {"name": "r²SCAN linear response, with a classical Monte Carlo", "program": "The DFT code and UppASD 6.0.2"}, "notes": ["These values belong to the calculated collinear order, which may well not be the real one, and another order would have others.", "The spins are turned slightly, with all the electrons free to relax, and the energy is mapped on E = −Σ J e·e over pairs of unit vectors, so a positive J favours parallel spins.", "The Curie–Weiss temperature is much rougher than an ordering temperature, and can have the wrong sign where couplings compete.", "A coupling's neighbours are the number of such pairs that an atom of its first site has, on average.", "An element's sites are numbered as they come in the structure.", "The remaining notes are on the crystal's structure and ground state.", "r²SCAN can give a metal moments that are too large, or that the real one lacks, and can choose the wrong order."], "caution": "Some of these results are doubtful; see the notes after them.", "structure": {"cell": {"a": 6.932, "b": 12.175, "c": 6.753, "beta": 107.32}, "sites": [["Rb", "2a", 0, 0, 0], ["Rb", "4g", 0, 0.3472, 0], ["Rb", "4h", 0, 0.1701, 0.5], ["F", "4i", 0.2269, 0, 0.7514], ["F", "8j", 0.2279, 0.1803, 0.2276]], "relaxed_in": "r²SCAN", "starting_structure": "a calculated one from the Alexandria database"}, "values": {"curie_temperature_K": 15, "mean_field_temperature_K": 63, "curie_weiss_temperature_K": 61, "model_keeps_the_order": true, "magnon_bandwidth_meV": 383, "spin_wave_stiffness_meV_Å2": 117, "exchange_stiffness_pJ_per_m": 0.17, "mean_spins_with_what_they_induce_μB": {"F1": 0.17, "F2": 0.16}, "chief_couplings": [{"pair": "F2–F2", "distance_Å": 3.6, "neighbours": 1, "J_meV": 0.8}, {"pair": "F2–F2", "distance_Å": 3.69, "neighbours": 1, "J_meV": 0.03}, {"pair": "F2–F2", "distance_Å": 3.86, "neighbours": 2, "J_meV": -0.13}, {"pair": "F2–F2", "distance_Å": 3.98, "neighbours": 1, "J_meV": 0.03}, {"pair": "F2–F2", "distance_Å": 5.52, "neighbours": 1, "J_meV": 8.3}, {"pair": "F2–F2", "distance_Å": 5.52, "neighbours": 1, "J_meV": 5.8}, {"pair": "F1–F1", "distance_Å": 3.88, "neighbours": 1, "J_meV": 0.01}, {"pair": "F1–F1", "distance_Å": 5.24, "neighbours": 1, "J_meV": 16.2}, {"pair": "F1–F2", "distance_Å": 3.89, "neighbours": 2, "J_meV": 0.12}, {"pair": "F1–F2", "distance_Å": 3.89, "neighbours": 2, "J_meV": 0.08}, {"pair": "F1–F2", "distance_Å": 3.89, "neighbours": 2, "J_meV": 0.01}, {"pair": "F1–F2", "distance_Å": 4.34, "neighbours": 2, "J_meV": 0.16}]}, "ground_state": {"method": "r²SCAN", "program": "dft", "energy_above_hull_meV_per_atom": 87, "magnetic_order": "ferromagnetic", "kind_of_order_is_decided_in_this_method": false}, "notes_on_the_results": {"notes": ["No d or f shell in it has a moment of over 0.25 μB, so the model takes the atoms with the largest moments for its spins. Such moments needn't act as rigid spins, so its temperatures may be far off.", "An oxide or a halide without a gap is often a false metal, whose couplings can be far from the real crystal's.", "In this calculation it is a metal.", "All of one atom's couplings add up to: F1 +17.1, F2 +15.0 meV. The model fades them out between 12 and 24 Å, and each sum is of the faded ones, though the chief couplings are given whole.", "In the model this order is stable against every small turn, so no spiral, canting or other order lies lower.", "Moments this small change their size as they turn, which the model leaves out, so the temperatures may be wrong by a factor of two or more.", "The magnons are from linear spin-wave theory without anisotropy. Their stiffness is the geometric mean of three principal values that run from 32 to 1500 meV Å². The higher magnons would be broadened by the electrons' spin flips. The model holds these small moments at a fixed size, so its magnons may be far off.", "The response is on a k-mesh of 320 points, with a smearing of 0.1 eV.", "A metal's distant couplings converge slowly. In our test on 142 metals of up to 16 atoms, by the force theorem, a k-mesh 1.5 times as fine, with the couplings faded out by 36 Å, changed the mean-field temperature by a median 1%. It changed those stiffnesses and magnon speeds that we would give as values by a median 3%, and one in ten by over 14%, and it reversed the order's stability against small turns in 9 of the metals.", "The remaining notes are on the crystal's structure and ground state.", "The magnetic order is undecided, since the lowest states are too close to rank with confidence.", "The crystal's carriers and moments are those of holes in its anions' p bands. A functional without exact exchange spreads such holes too far, and so can a hybrid on the same symmetric structure. A real crystal would probably trap them, on single anions or in bonds between two, and not be a magnetic metal."]}, "run_times": {"this_property": ["r²SCAN single point (11 atoms, 60 k-points, spin-polarised, light settings): 31 s on 4 vCPUs (Intel Xeon).", "r²SCAN single point with exchange couplings (11 atoms, 320 k-points, spin-polarised): 6.5 min on 16 vCPUs (Intel Xeon).", "UppASD, classical Heisenberg Monte Carlo temperature scan with the model's ground state and spin waves (6 spins and 3,850 couplings per cell, supercells of some thousands of spins): 2.4 min on 2 vCPUs (AMD EPYC).", "Together these used 1.9 vCPU-hours."]}}